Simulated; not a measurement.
{"formula": "Ca2PdPt2", "space_group": "Immm", "property": "electron–phonon coupling and superconductivity", "method": {"name": "Harmonic phonons and their coupling to the electrons by linear response in r²SCAN, without spin–orbit coupling, and then the isotropic Eliashberg equations, with an assumed μ* of 0.13, the conventional value (arXiv:cond-mat/9604124), which we take at the phonons' root mean square energy", "program": "dft", "known_error": "In our tests on 39 superconductors it gave 0.3 to 5.5 times the measured transition temperature, and typically 1.3 times, on 20 its λ was typically 1.5 times the value inferred from experiment, and a few metals that hardly superconduct, or don't, got transitions of up to 12 K."}, "notes": ["The mesh of phonons stands for a supercell 12 Å wide. The electrons' smearing of 0.4 eV, with which the phonons were calculated, can hide a weak charge-density wave. For the sums over the Fermi surface, the phonons and their coupling were interpolated onto a much denser mesh.", "With an eighth of the points on the mesh for the Fermi surface, λ comes out within 1%. The full mesh's density of states is within 3% of the converged one. The phonons' own mesh wasn't refined. At q = (0, 0.5, 0.5) and q = (0.5, 0, 0.5) in the reciprocal axes of the cell that is given, where a distortion would double the primitive cell, the phonons are merely interpolated, so an instability there could be missed.", "Spin–orbit coupling is left out, which may matter with Pt.", "A transition temperature of zero means that none was found down to 0.1 K."], "structure": {"cell": {"a": 4.529, "b": 5.43, "c": 8.485}, "sites": [["Ca", "4i", 0, 0, 0.3029], ["Pd", "2b", 0, 0.5, 0.5], ["Pt", "4g", 0, 0.2588, 0]], "relaxed_in": "r²SCAN", "starting_structure": "a calculated one from the Alexandria database"}, "values": {"electron_phonon_coupling_lambda": 0.25, "lambda_by_the_element_that_moves": {"Ca": 0.04, "Pd": 0.06, "Pt": 0.14}, "three_lowest_branches_share_of_lambda_percent": 40, "most_strongly_coupled_share_of_the_zone_that_gives_half_of_lambda_percent": 32, "superconducting_temperature_K": 0.0, "superconducting_temperature_at_other_mu_star_K": {"0.10": 0, "0.16": 0}, "superconducting_temperature_anisotropic_K": 0.0, "sommerfeld_coefficient_with_phonon_enhancement_mJ_per_K2_per_mol_of_formula_units": 5.4, "states_of_both_spins_at_fermi_level_per_eV_per_atom": 0.37, "plasma_energy_eV": 3.6, "root_mean_square_fermi_speed_1e6_m_per_s": 0.53, "coupling_weighted_logarithmic_mean_phonon_energy_meV": 11, "coupling_weighted_root_mean_square_phonon_energy_meV": 14, "lambda_times_mean_square_phonon_energy_meV2": 47, "phonon_energy_below_which_half_of_lambda_lies_meV": 10, "highest_phonon_energy_meV": 30}, "ground_state": {"method": "r²SCAN", "program": "dft", "energy_above_hull_meV_per_atom": 3, "magnetic_order": "none"}, "run_times": {"this_property": ["r²SCAN single point, 2 runs (5 atoms): 9 s (5×5×5 k-mesh) and 24 s (864 k-points) on 4 vCPUs (Intel Xeon).", "r²SCAN relaxation (5 atoms, 384 k-points, 3 steps): 15 s on 4 vCPUs (Intel Xeon).", "r²SCAN DFPT electron–phonon coupling with its ground state, Boltzmann resistivity and Eliashberg equations (5 atoms, 432 k-points, 16-point q-mesh, 8,192-point fine k- and q-mesh): 39 min on 60 vCPUs (Intel Xeon).", "Together these used 39 vCPU-hours."]}}